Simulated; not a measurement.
{"formula": "ZrTaC", "space_group": "Pmmn", "property": "orbital make-up of the electronic states", "method": {"name": "r²SCAN, with Löwdin's projections of the states", "program": "our DFT code", "known_error": "In our tests on 61 crystals, our DFT code and VASP agreed within 0.05 eV on a centre and 1 point on a share nine times in ten, but another choice of orbitals often changes a share by 10 to 60% of itself, and typically moves a centre by 0.1 eV, or by 0.3 for an early metal's d and 0.7 for a metal's p."}, "notes": ["Our DFT code projects the states on free atoms' orbitals, made orthogonal by Löwdin's method, and our own script averages over energy, so counts and shares are approximate.", "A shell's centre is the mean energy of the middle 80% of its filled states, over all its element's atoms, and its marks are the means around their 10% and 90% points. Its count includes its share of the bonds, so a formally empty shell has one too.", "Energies are from the Fermi level, and states are counted down to −17 eV. A shell may have gaps between its marks, so its centre is a mean and needn't be a level. Weight in a distant band can pull a mark far out, and the centre too.", "Densities of states are of both spins, and are converged to about 5%, except beside narrow peaks and in dips. Those at the Fermi level are averaged over about 0.1 eV, so beside a steep edge they take in its tail.", "The rest of the states lies in shells that aren't named, such as most elements' outer s, or in no orbital, as between the atoms. Most metals' empty p shells aren't projected on, so their neighbours' counts and shares take in part of that weight.", "These states are calculated without spin–orbit coupling, which would split Ta 5d."], "values": {"filled_shells": {"Zr 4d": {"electrons_per_atom": 3.0, "centre_eV": -1.95, "lower_mark_eV": -5.8, "upper_mark_eV": -0.2}, "Ta 5d": {"electrons_per_atom": 3.8, "centre_eV": -3.34, "lower_mark_eV": null, "upper_mark_eV": -0.8}, "C 2p": {"electrons_per_atom": 3.3, "centre_eV": -4.4, "lower_mark_eV": -6.2, "upper_mark_eV": -2.6}}, "states_at_the_fermi_level_per_eV_per_atom": 0.48, "mean_states_per_eV_per_atom_in_ranges_from_the_fermi_level": {"−1.5 to 0 eV": 0.58, "−0.3 to 0 eV": 0.72, "0 to 0.3 eV": 0.46, "0 to 1.5 eV": 0.51}, "shares_at_the_fermi_level_percent": {"Zr 4d": 58, "Ta 5d": 29, "C 2p": 5, "the rest": 7}, "states_at_the_fermi_level_per_eV_per_atom_of_its_element": {"Zr 4d": 0.85, "Ta 5d": 0.42, "C 2p": 0.079}}, "structure": {"origin_choice": 2, "cell": {"a": 3.267, "b": 4.339, "c": 6.608}, "sites": [["Zr", "2a", 0.25, 0.25, 0.1359], ["Ta", "2a", 0.25, 0.25, 0.6019], ["C", "2b", 0.25, 0.75, 0.621]], "relaxed_in": "r²SCAN", "starting_structure": "a calculated one from the Alexandria database"}, "ground_state": {"method": "r²SCAN", "program": "our DFT code", "energy_above_hull_meV_per_atom": 113, "magnetic_order": "none"}, "notes_on_the_results": {"notes": ["Part of Ta 5d lies far down, among the s bands, which pull its lower mark down to −8.7 eV, so that isn't given as a value.", "Within 1.5 eV of the Fermi level the density of states, per eV and atom and averaged over about 0.1 eV, is highest (0.98) at the lower end of that range. Within 1.5 eV of the Fermi level it is lowest (0.26) at −0.70 eV."]}, "run_times": {"this_property": ["Our DFT code, r²SCAN single point with density of states (6 atoms, 528 k-points, 3,000-point k-mesh for the density of states): 15 s on 16 vCPUs (AMD EPYC)."]}}